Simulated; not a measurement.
{"formula": "Na3Ce2CrS6", "space_group": "C2/m", "property": "Bader charges", "method": {"name": "r²SCAN, with Bader's analysis of the density", "program": "our DFT code", "known_error": "In our tests on over 100 crystals, our DFT code's and VASP's mean charges of an element differed by 0.01 e in the median, and by about 0.3 e at most, in perchlorates, where our DFT code's match a calculation with all the electrons."}, "notes": ["A Bader charge is not an oxidation state: in a salt it's usually smaller, and in an alloy it also counts how the atoms share the space.", "Our own script averages the atoms' charges, and gives any maximum of the density on a bond between two like atoms of a non-metal or metalloid to those atoms.", "Electrons between the atoms, as in an electride, count as an atom's unless the density has a maximum there.", "The remaining notes are on the crystal's structure and ground state.", "r²SCAN leaves the 4f electron of trivalent Ce at the Fermi level, which can make an insulator a metal. A partly filled 4f shell has several states in r²SCAN, and a calculation can end in one that is up to 0.1 eV per atom above the lowest.", "Without a U, r²SCAN can turn an insulating sulfide or selenide with moments into a metal, as r²SCAN did GaV₄S₈ in our tests, though most such metals had no gap in HSE06 either.", "r²SCAN can give a metal moments that are too large, or that the real one lacks, and can choose the wrong order."], "caution": "The crystal's structure or ground state is in some doubt; see the notes after the results.", "values": {"mean_charges_e": {"Na": 0.86, "Ce": 1.86, "Cr": 1.44, "S": -1.29}, "mean_basin_volumes_Å3": {"Na": 9.6, "Ce": 20.1, "Cr": 10.7, "S": 32.1}}, "structure": {"cell": {"a": 6.885, "b": 11.936, "c": 7.013, "beta": 109.19}, "sites": [["Na", "2a", 0, 0, 0], ["Na", "4g", 0, 0.3366, 0], ["Ce", "4h", 0, 0.167, 0.5], ["Cr", "2d", 0, 0.5, 0.5], ["S", "4i", 0.2754, 0, 0.7184], ["S", "8j", 0.2245, 0.3505, 0.725]], "relaxed_in": "r²SCAN", "starting_structure": "a calculated one from the Alexandria database"}, "ground_state": {"method": "r²SCAN", "program": "our DFT code", "energy_above_hull_meV_per_atom": 73, "magnetic_order": "ferromagnetic", "kind_of_order_is_decided_in_this_method": false}, "notes_on_the_results": {"notes": ["The remaining notes are on the crystal's structure and ground state.", "The magnetic order is undecided, since the lowest states are too close to rank with confidence."]}, "run_times": {"this_property": ["Our DFT code, r²SCAN single point with Bader charges (12 atoms, 360 k-points, spin-polarised): 1.8 min on 16 vCPUs (Intel Xeon)."]}}